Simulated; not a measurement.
{"formula": "Ca2MgSnN", "space_group": "P4/mmm", "property": "plasma frequency and Fermi velocity", "method": {"name": "r²SCAN", "program": "The DFT code and BoltzTraP2 26.3.1", "known_error": "In our tests on 28 metals, its plasma frequencies missed the measured ones by 13% in the median and were mostly too high, most of all in the magnets Fe and FeSn, at 1.7 and 2.6 times the measured."}, "notes": ["BoltzTraP2 interpolated the bands from 180 irreducible k-points. The sums over the Fermi surface are at 300 K, without spin–orbit coupling. The plasma frequency is Drude's, unscreened. All electrons are taken to have one mean free path λ, which isn't calculated. Correlations that make electrons heavier are left out."], "values": {"plasma_frequency_eV": 3.35, "rms_fermi_velocity_1e5_m_per_s": 5.24, "resistivity_times_mean_free_path_1e-16_ohm_m2": 25.1, "lowest_plasma_frequency_eV": 2.25, "highest_plasma_frequency_eV": 4.85, "resistivity_times_mean_free_path_along_best_axis_1e-16_ohm_m2": 13.3, "resistivity_times_mean_free_path_along_worst_axis_1e-16_ohm_m2": 44.9}, "structure": {"cell": {"a": 5.035, "c": 4.16}, "sites": [["Ca", "2e", 0, 0.5, 0.5], ["Mg", "1a", 0, 0, 0], ["Sn", "1c", 0.5, 0.5, 0], ["N", "1b", 0, 0, 0.5]], "relaxed_in": "r²SCAN", "starting_structure": "a calculated one from the Alexandria database"}, "ground_state": {"method": "r²SCAN", "program": "dft", "energy_above_hull_meV_per_atom": 81, "magnetic_order": "none"}, "notes_on_the_results": {"notes": ["The plasma frequency is 2.25 eV in the ab plane and 4.85 along c, with a root mean square of 3.35. On their own k-mesh, these sums have 0.33 states per eV and atom at the Fermi level.", "The resistivity times λ is 44.9 × 10⁻¹⁶ Ω m² in the ab plane and 13.3 along c, with a harmonic mean of 25.1."]}, "run_times": {"this_property": ["r²SCAN single point with band energies, 3 runs (5 atoms, 432 k-points): from 12 s (bands at 80 k-points) to 13 s (bands at 180 k-points) on 4 vCPUs (AMD EPYC), summing to 37 s.", "BoltzTraP2, band interpolation and Boltzmann transport, 2 runs (5 atoms, 3 bands): 5 s (80 irreducible k-points) and 6 s (180 irreducible k-points) on 4 vCPUs (AMD EPYC).", "Together these used 3.2 vCPU-minutes."]}}